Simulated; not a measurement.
{"formula": "Ba2Cu(OH)6", "space_group": "P2_1/c", "property": "shifts of the vibrations at Γ with pressure", "method": {"name": "harmonic modes at Γ, from force constants by displacements in r²SCAN, in cells with 2% less and more volume, with the shape and atoms relaxed, in the same magnetic order", "program": "The DFT code, with our own scripts for the modes and their slopes", "known_error": "We haven't tested a magnet's slopes against measurement, but in 14 insulators without moments, half of 62 measured slopes, all under 10 cm⁻¹ per GPa, were met within 0.4."}, "notes": ["A Grüneisen parameter is −d ln ν/d ln V, and a slope is that times the frequency over the bulk modulus, both at zero pressure and 0 K.", "In our tests, two codes' Grüneisen parameters differed by up to 0.15 for lines above 170 cm⁻¹, and mostly by up to 0.4 for those from 90 to 150, and none under 90 was compared. For a line near 90 cm⁻¹ that pressure softens fast, they were −5.9 and −4.4.", "Polar modes are taken at their transverse frequencies.", "The cell's angles change too, so the axes' changes needn't add up to the volume's.", "The remaining notes are on the crystal's structure and ground state.", "r²SCAN can choose the wrong magnetic order, or give one to a crystal that really has none."], "caution": "The crystal's structure or ground state is in some doubt; see the notes after the results.", "values": {"highest_mode_slope_cm-1_per_GPa": -8.0, "highest_mode_gruneisen_parameter": -0.11, "least_gruneisen_parameter_of_modes_from_50_cm-1": -0.24, "modes": [{"frequency_cm-1": 70, "symmetry": "Bu", "allowed_in": "infrared", "gruneisen_parameter": 0.0, "slope_cm-1_per_GPa": 0.0, "kinetic_energy_and_motion": "Ba 45%, Cu 28%, O 25%"}, {"frequency_cm-1": 73, "symmetry": "Bg", "allowed_in": "Raman", "gruneisen_parameter": 1.5, "slope_cm-1_per_GPa": 2.2, "kinetic_energy_and_motion": "Ba 94%"}, {"frequency_cm-1": 74, "symmetry": "Ag", "allowed_in": "Raman", "gruneisen_parameter": 0.5, "slope_cm-1_per_GPa": 0.7, "kinetic_energy_and_motion": "Ba 92%"}, {"frequency_cm-1": 77, "symmetry": "Au", "allowed_in": "infrared", "gruneisen_parameter": 0.7, "slope_cm-1_per_GPa": 1.0, "kinetic_energy_and_motion": "Ba 81%"}, {"frequency_cm-1": 86, "symmetry": "Au", "allowed_in": "infrared", "gruneisen_parameter": 1.3, "slope_cm-1_per_GPa": 2.2, "kinetic_energy_and_motion": "Ba 77%, Cu 15%"}, {"frequency_cm-1": 87, "symmetry": "Ag", "allowed_in": "Raman", "gruneisen_parameter": 1.4, "slope_cm-1_per_GPa": 2.5, "kinetic_energy_and_motion": "Ba 95%"}, {"frequency_cm-1": 95, "symmetry": "Ag", "allowed_in": "Raman", "gruneisen_parameter": 1.1, "slope_cm-1_per_GPa": 2.1, "kinetic_energy_and_motion": "Ba 95%"}, {"frequency_cm-1": 106, "symmetry": "Bg", "allowed_in": "Raman", "gruneisen_parameter": 0.8, "slope_cm-1_per_GPa": 1.6, "kinetic_energy_and_motion": "Ba 96%"}, {"frequency_cm-1": 112, "symmetry": "Au", "allowed_in": "infrared", "gruneisen_parameter": 1.9, "slope_cm-1_per_GPa": 4.3, "kinetic_energy_and_motion": "Cu 53%, O 26%, Ba 20%"}, {"frequency_cm-1": 113, "symmetry": "Bu", "allowed_in": "infrared", "gruneisen_parameter": 1.7, "slope_cm-1_per_GPa": 3.7, "kinetic_energy_and_motion": "Cu 45%, Ba 30%, O 23%"}, {"frequency_cm-1": 120, "symmetry": "Bg", "allowed_in": "Raman", "gruneisen_parameter": 1.8, "slope_cm-1_per_GPa": 4.3, "kinetic_energy_and_motion": "Ba 91%"}, {"frequency_cm-1": 121, "symmetry": "Au", "allowed_in": "infrared", "gruneisen_parameter": 1.8, "slope_cm-1_per_GPa": 4.4, "kinetic_energy_and_motion": "Cu 47%, O 38%"}, {"frequency_cm-1": 125, "symmetry": "Bu", "allowed_in": "infrared", "gruneisen_parameter": 2.2, "slope_cm-1_per_GPa": 5.5, "kinetic_energy_and_motion": "Ba 38%, Cu 35%, O 26%"}, {"frequency_cm-1": 134, "symmetry": "Au", "allowed_in": "infrared", "gruneisen_parameter": 0.9, "slope_cm-1_per_GPa": 2.5, "kinetic_energy_and_motion": "Cu 49%, O 25%, Ba 25%"}, {"frequency_cm-1": 142, "symmetry": "Bu", "allowed_in": "infrared", "gruneisen_parameter": 1.1, "slope_cm-1_per_GPa": 3.0, "kinetic_energy_and_motion": "Ba 45%, Cu 35%, O 20%"}, {"frequency_cm-1": 146, "symmetry": "Ag", "allowed_in": "Raman", "gruneisen_parameter": 1.2, "slope_cm-1_per_GPa": 3.4, "kinetic_energy_and_motion": "O 91%; shifts OH groups"}, {"frequency_cm-1": 153, "symmetry": "Au", "allowed_in": "infrared", "gruneisen_parameter": 1.9, "slope_cm-1_per_GPa": 5.7, "kinetic_energy_and_motion": "O 76%; shifts OH groups"}, {"frequency_cm-1": 157, "symmetry": "Bg", "allowed_in": "Raman", "gruneisen_parameter": 2.1, "slope_cm-1_per_GPa": 6.5, "kinetic_energy_and_motion": "O 95%; shifts OH groups"}, {"frequency_cm-1": 160, "symmetry": "Bu", "allowed_in": "infrared", "gruneisen_parameter": 1.6, "slope_cm-1_per_GPa": 5.2, "kinetic_energy_and_motion": "O 69%, Cu 24%; shifts OH groups"}, {"frequency_cm-1": 170, "symmetry": "Ag", "allowed_in": "Raman", "gruneisen_parameter": 2.33, "slope_cm-1_per_GPa": 7.8, "kinetic_energy_and_motion": "O 98%; shifts OH groups"}, {"frequency_cm-1": 184, "symmetry": "Bg", "allowed_in": "Raman", "gruneisen_parameter": 1.78, "slope_cm-1_per_GPa": 6.5, "kinetic_energy_and_motion": "O 97%; shifts OH groups"}, {"frequency_cm-1": 194, "symmetry": "Bu", "allowed_in": "infrared", "gruneisen_parameter": 2.38, "slope_cm-1_per_GPa": 9.1, "kinetic_energy_and_motion": "O 92%; shifts OH groups"}, {"frequency_cm-1": 198, "symmetry": "Au", "allowed_in": "infrared", "gruneisen_parameter": 2.29, "slope_cm-1_per_GPa": 9.0, "kinetic_energy_and_motion": "O 84%; shifts OH groups"}, {"frequency_cm-1": 201, "symmetry": "Bg", "allowed_in": "Raman", "gruneisen_parameter": 1.41, "slope_cm-1_per_GPa": 5.6, "kinetic_energy_and_motion": "O 96%; shifts OH groups"}, {"frequency_cm-1": 215, "symmetry": "Ag", "allowed_in": "Raman", "gruneisen_parameter": 2.26, "slope_cm-1_per_GPa": 9.6, "kinetic_energy_and_motion": "O 96%; shifts OH groups"}, {"frequency_cm-1": 217, "symmetry": "Ag", "allowed_in": "Raman", "gruneisen_parameter": 1.81, "slope_cm-1_per_GPa": 7.7, "kinetic_energy_and_motion": "O 93%; shifts OH groups"}, {"frequency_cm-1": 220, "symmetry": "Bg", "allowed_in": "Raman", "gruneisen_parameter": 1.64, "slope_cm-1_per_GPa": 7.1, "kinetic_energy_and_motion": "O 94%; shifts OH groups"}, {"frequency_cm-1": 226, "symmetry": "Bu", "allowed_in": "infrared", "gruneisen_parameter": 1.88, "slope_cm-1_per_GPa": 8.4, "kinetic_energy_and_motion": "O 89%; shifts OH groups"}, {"frequency_cm-1": 230, "symmetry": "Au", "allowed_in": "infrared", "gruneisen_parameter": 1.45, "slope_cm-1_per_GPa": 6.6, "kinetic_energy_and_motion": "O 92%; shifts OH groups"}, {"frequency_cm-1": 248, "symmetry": "Au", "allowed_in": "infrared", "gruneisen_parameter": 1.2, "slope_cm-1_per_GPa": 5.8, "kinetic_energy_and_motion": "O 80%; shifts OH groups"}, {"frequency_cm-1": 252, "symmetry": "Bu", "allowed_in": "infrared", "gruneisen_parameter": 1.46, "slope_cm-1_per_GPa": 7.2, "kinetic_energy_and_motion": "O 79%; shifts OH groups"}, {"frequency_cm-1": 256, "symmetry": "Ag", "allowed_in": "Raman", "gruneisen_parameter": 1.1, "slope_cm-1_per_GPa": 5.5, "kinetic_energy_and_motion": "O 93%; shifts OH groups"}, {"frequency_cm-1": 268, "symmetry": "Bg", "allowed_in": "Raman", "gruneisen_parameter": 1.23, "slope_cm-1_per_GPa": 6.5, "kinetic_energy_and_motion": "O 88%; shifts OH groups"}, {"frequency_cm-1": 269, "symmetry": "Ag", "allowed_in": "Raman", "gruneisen_parameter": 1.89, "slope_cm-1_per_GPa": 10.1, "kinetic_energy_and_motion": "O 91%; shifts OH groups"}, {"frequency_cm-1": 281, "symmetry": "Bu", "allowed_in": "infrared", "gruneisen_parameter": 0.93, "slope_cm-1_per_GPa": 5.2, "kinetic_energy_and_motion": "O 87%; shifts OH groups"}, {"frequency_cm-1": 287, "symmetry": "Au", "allowed_in": "infrared", "gruneisen_parameter": 1.36, "slope_cm-1_per_GPa": 7.7, "kinetic_energy_and_motion": "O 89%; shifts OH groups"}, {"frequency_cm-1": 299, "symmetry": "Bg", "allowed_in": "Raman", "gruneisen_parameter": 1.64, "slope_cm-1_per_GPa": 9.7, "kinetic_energy_and_motion": "O 95%; shifts OH groups"}, {"frequency_cm-1": 310, "symmetry": "Bu", "allowed_in": "infrared", "gruneisen_parameter": 0.85, "slope_cm-1_per_GPa": 5.2, "kinetic_energy_and_motion": "O 82%; shifts OH groups"}, {"frequency_cm-1": 314, "symmetry": "Ag", "allowed_in": "Raman", "gruneisen_parameter": 0.81, "slope_cm-1_per_GPa": 5.0, "kinetic_energy_and_motion": "O 95%; shifts OH groups"}, {"frequency_cm-1": 316, "symmetry": "Bg", "allowed_in": "Raman", "gruneisen_parameter": 0.92, "slope_cm-1_per_GPa": 5.8, "kinetic_energy_and_motion": "O 89%; shifts OH groups"}, {"frequency_cm-1": 320, "symmetry": "Au", "allowed_in": "infrared", "gruneisen_parameter": 1.04, "slope_cm-1_per_GPa": 6.6, "kinetic_energy_and_motion": "O 87%; shifts OH groups"}, {"frequency_cm-1": 328, "symmetry": "Ag", "allowed_in": "Raman", "gruneisen_parameter": 0.76, "slope_cm-1_per_GPa": 4.9, "kinetic_energy_and_motion": "O 93%; shifts OH groups"}, {"frequency_cm-1": 328, "symmetry": "Au", "allowed_in": "infrared", "gruneisen_parameter": 0.66, "slope_cm-1_per_GPa": 4.3, "kinetic_energy_and_motion": "O 80%; shifts OH groups"}, {"frequency_cm-1": 353, "symmetry": "Bu", "allowed_in": "infrared", "gruneisen_parameter": 0.67, "slope_cm-1_per_GPa": 4.7, "kinetic_energy_and_motion": "O 83%; shifts OH groups"}, {"frequency_cm-1": 371, "symmetry": "Bg", "allowed_in": "Raman", "gruneisen_parameter": 0.86, "slope_cm-1_per_GPa": 6.3, "kinetic_energy_and_motion": "O 94%; shifts OH groups"}, {"frequency_cm-1": 442, "symmetry": "Au", "allowed_in": "infrared", "gruneisen_parameter": 0.68, "slope_cm-1_per_GPa": 5.9, "kinetic_energy_and_motion": "O 67%, Cu 26%; shifts OH groups"}, {"frequency_cm-1": 444, "symmetry": "Bu", "allowed_in": "infrared", "gruneisen_parameter": 0.83, "slope_cm-1_per_GPa": 7.3, "kinetic_energy_and_motion": "O 72%, Cu 25%; shifts OH groups"}, {"frequency_cm-1": 449, "symmetry": "Bu", "allowed_in": "infrared", "gruneisen_parameter": 0.47, "slope_cm-1_per_GPa": 4.1, "kinetic_energy_and_motion": "O 69%, Cu 27%; shifts OH groups"}, {"frequency_cm-1": 452, "symmetry": "Bg", "allowed_in": "Raman", "gruneisen_parameter": 0.47, "slope_cm-1_per_GPa": 4.2, "kinetic_energy_and_motion": "O 94%; shifts OH groups"}, {"frequency_cm-1": 455, "symmetry": "Au", "allowed_in": "infrared", "gruneisen_parameter": 0.64, "slope_cm-1_per_GPa": 5.8, "kinetic_energy_and_motion": "O 71%, Cu 25%; shifts OH groups"}, {"frequency_cm-1": 457, "symmetry": "Ag", "allowed_in": "Raman", "gruneisen_parameter": 0.57, "slope_cm-1_per_GPa": 5.1, "kinetic_energy_and_motion": "O 93%; shifts OH groups"}, {"frequency_cm-1": 538, "symmetry": "Bu", "allowed_in": "infrared", "gruneisen_parameter": 2.14, "slope_cm-1_per_GPa": 22.7, "kinetic_energy_and_motion": "H 94%; turns OH groups"}, {"frequency_cm-1": 548, "symmetry": "Au", "allowed_in": "infrared", "gruneisen_parameter": 2.0, "slope_cm-1_per_GPa": 21.6, "kinetic_energy_and_motion": "H 89%; turns OH groups"}, {"frequency_cm-1": 585, "symmetry": "Ag", "allowed_in": "Raman", "gruneisen_parameter": 1.01, "slope_cm-1_per_GPa": 11.7, "kinetic_energy_and_motion": "H 92%; turns OH groups"}, {"frequency_cm-1": 597, "symmetry": "Bg", "allowed_in": "Raman", "gruneisen_parameter": 1.05, "slope_cm-1_per_GPa": 12.3, "kinetic_energy_and_motion": "H 91%; turns OH groups"}, {"frequency_cm-1": 705, "symmetry": "Bu", "allowed_in": "infrared", "gruneisen_parameter": 0.45, "slope_cm-1_per_GPa": 6.3, "kinetic_energy_and_motion": "H 98%; turns OH groups"}, {"frequency_cm-1": 718, "symmetry": "Au", "allowed_in": "infrared", "gruneisen_parameter": 0.5, "slope_cm-1_per_GPa": 7.2, "kinetic_energy_and_motion": "H 98%; turns OH groups"}, {"frequency_cm-1": 729, "symmetry": "Bg", "allowed_in": "Raman", "gruneisen_parameter": 0.59, "slope_cm-1_per_GPa": 8.4, "kinetic_energy_and_motion": "H 98%; turns OH groups"}, {"frequency_cm-1": 729, "symmetry": "Ag", "allowed_in": "Raman", "gruneisen_parameter": 0.59, "slope_cm-1_per_GPa": 8.4, "kinetic_energy_and_motion": "H 98%; turns OH groups"}, {"frequency_cm-1": 854, "symmetry": "Ag", "allowed_in": "Raman", "gruneisen_parameter": 0.54, "slope_cm-1_per_GPa": 9.1, "kinetic_energy_and_motion": "H 97%; turns OH groups"}, {"frequency_cm-1": 869, "symmetry": "Bg", "allowed_in": "Raman", "gruneisen_parameter": 0.52, "slope_cm-1_per_GPa": 8.8, "kinetic_energy_and_motion": "H 97%; turns OH groups"}, {"frequency_cm-1": 874, "symmetry": "Bu", "allowed_in": "infrared", "gruneisen_parameter": 0.54, "slope_cm-1_per_GPa": 9.4, "kinetic_energy_and_motion": "H 96%; turns OH groups"}, {"frequency_cm-1": 878, "symmetry": "Au", "allowed_in": "infrared", "gruneisen_parameter": 0.55, "slope_cm-1_per_GPa": 9.6, "kinetic_energy_and_motion": "H 96%; turns OH groups"}, {"frequency_cm-1": 910, "symmetry": "Bg", "allowed_in": "Raman", "gruneisen_parameter": 0.49, "slope_cm-1_per_GPa": 8.7, "kinetic_energy_and_motion": "H 96%; turns OH groups"}, {"frequency_cm-1": 912, "symmetry": "Au", "allowed_in": "infrared", "gruneisen_parameter": 0.47, "slope_cm-1_per_GPa": 8.6, "kinetic_energy_and_motion": "H 97%; turns OH groups"}, {"frequency_cm-1": 928, "symmetry": "Bu", "allowed_in": "infrared", "gruneisen_parameter": 0.51, "slope_cm-1_per_GPa": 9.4, "kinetic_energy_and_motion": "H 97%; turns OH groups"}, {"frequency_cm-1": 936, "symmetry": "Ag", "allowed_in": "Raman", "gruneisen_parameter": 0.38, "slope_cm-1_per_GPa": 7.0, "kinetic_energy_and_motion": "H 96%; turns OH groups"}, {"frequency_cm-1": 978, "symmetry": "Ag", "allowed_in": "Raman", "gruneisen_parameter": 0.59, "slope_cm-1_per_GPa": 11.3, "kinetic_energy_and_motion": "H 96%; turns OH groups"}, {"frequency_cm-1": 986, "symmetry": "Bu", "allowed_in": "infrared", "gruneisen_parameter": 0.37, "slope_cm-1_per_GPa": 7.3, "kinetic_energy_and_motion": "H 95%; turns OH groups"}, {"frequency_cm-1": 990, "symmetry": "Au", "allowed_in": "infrared", "gruneisen_parameter": 0.37, "slope_cm-1_per_GPa": 7.3, "kinetic_energy_and_motion": "H 94%; turns OH groups"}, {"frequency_cm-1": 991, "symmetry": "Bg", "allowed_in": "Raman", "gruneisen_parameter": 0.51, "slope_cm-1_per_GPa": 10.0, "kinetic_energy_and_motion": "H 96%; turns OH groups"}, {"frequency_cm-1": 1034, "symmetry": "Bu", "allowed_in": "infrared", "gruneisen_parameter": 0.53, "slope_cm-1_per_GPa": 10.8, "kinetic_energy_and_motion": "H 96%; turns OH groups"}, {"frequency_cm-1": 1048, "symmetry": "Au", "allowed_in": "infrared", "gruneisen_parameter": 0.53, "slope_cm-1_per_GPa": 11.0, "kinetic_energy_and_motion": "H 96%; turns OH groups"}, {"frequency_cm-1": 1054, "symmetry": "Ag", "allowed_in": "Raman", "gruneisen_parameter": 0.67, "slope_cm-1_per_GPa": 14.0, "kinetic_energy_and_motion": "H 97%; turns OH groups"}, {"frequency_cm-1": 1068, "symmetry": "Bg", "allowed_in": "Raman", "gruneisen_parameter": 0.62, "slope_cm-1_per_GPa": 13.1, "kinetic_energy_and_motion": "H 95%; turns OH groups"}, {"frequency_cm-1": 3407, "symmetry": "Ag", "allowed_in": "Raman", "gruneisen_parameter": -0.24, "slope_cm-1_per_GPa": -16.0, "kinetic_energy_and_motion": "H 94%; stretches O–H"}, {"frequency_cm-1": 3409, "symmetry": "Bu", "allowed_in": "infrared", "gruneisen_parameter": -0.23, "slope_cm-1_per_GPa": -15.6, "kinetic_energy_and_motion": "H 94%; stretches O–H"}, {"frequency_cm-1": 3410, "symmetry": "Au", "allowed_in": "infrared", "gruneisen_parameter": -0.23, "slope_cm-1_per_GPa": -15.4, "kinetic_energy_and_motion": "H 94%; stretches O–H"}, {"frequency_cm-1": 3419, "symmetry": "Bg", "allowed_in": "Raman", "gruneisen_parameter": -0.22, "slope_cm-1_per_GPa": -15.1, "kinetic_energy_and_motion": "H 94%; stretches O–H"}, {"frequency_cm-1": 3465, "symmetry": "Ag", "allowed_in": "Raman", "gruneisen_parameter": -0.19, "slope_cm-1_per_GPa": -13.0, "kinetic_energy_and_motion": "H 94%; stretches O–H"}, {"frequency_cm-1": 3465, "symmetry": "Bu", "allowed_in": "infrared", "gruneisen_parameter": -0.19, "slope_cm-1_per_GPa": -12.7, "kinetic_energy_and_motion": "H 94%; stretches O–H"}, {"frequency_cm-1": 3467, "symmetry": "Au", "allowed_in": "infrared", "gruneisen_parameter": -0.18, "slope_cm-1_per_GPa": -12.6, "kinetic_energy_and_motion": "H 94%; stretches O–H"}, {"frequency_cm-1": 3467, "symmetry": "Bg", "allowed_in": "Raman", "gruneisen_parameter": -0.19, "slope_cm-1_per_GPa": -13.0, "kinetic_energy_and_motion": "H 94%; stretches O–H"}, {"frequency_cm-1": 3707, "symmetry": "Ag", "allowed_in": "Raman", "gruneisen_parameter": -0.11, "slope_cm-1_per_GPa": -8.1, "kinetic_energy_and_motion": "H 94%; stretches O–H"}, {"frequency_cm-1": 3708, "symmetry": "Bg", "allowed_in": "Raman", "gruneisen_parameter": -0.11, "slope_cm-1_per_GPa": -7.8, "kinetic_energy_and_motion": "H 94%; stretches O–H"}, {"frequency_cm-1": 3709, "symmetry": "Au", "allowed_in": "infrared", "gruneisen_parameter": -0.11, "slope_cm-1_per_GPa": -7.9, "kinetic_energy_and_motion": "H 94%; stretches O–H"}, {"frequency_cm-1": 3709, "symmetry": "Bu", "allowed_in": "infrared", "gruneisen_parameter": -0.11, "slope_cm-1_per_GPa": -8.0, "kinetic_energy_and_motion": "H 94%; stretches O–H"}], "bulk_modulus_GPa": 51, "percent_change_of_axes_for_1_percent_of_volume": {"a": 0.43, "b": 0.25, "c": 0.28}}, "structure": {"cell": {"a": 6.011, "b": 6.504, "c": 10.038, "beta": 124.08}, "sites": [["Ba", "4e", 0.2858, 0.0693, 0.7485], ["Cu", "2a", 0, 0, 0], ["O", "4e", 0.1389, 0.0266, 0.2279], ["O", "4e", 0.1905, 0.7383, 0.0388], ["O", "4e", 0.451, 0.2492, 0.0602], ["H", "4e", 0.2703, 0.5811, 0.7921], ["H", "4e", 0.2789, 0.7372, 0.9814], ["H", "4e", 0.3455, 0.1488, 0.4782]], "relaxed_in": "r²SCAN", "starting_structure": "a measured one from the Crystallography Open Database"}, "ground_state": {"method": "r²SCAN", "program": "dft", "energy_above_hull_meV_per_atom": 0, "magnetic_order": "antiferromagnetic", "kind_of_order_is_decided_in_this_method": false}, "notes_on_the_results": {"notes": ["A separate calculation of its harmonic spectrum, by frozen waves, found no imaginary mode at its own wavevectors.", "The remaining notes are on the crystal's structure and ground state.", "The magnetic order is undecided, since the lowest states are too close to rank with confidence.", "The gap depends on the order: in r²SCAN and on the same k-points, another state, with a net moment of 1.0 μB per formula unit, has a gap that is 0.12 eV narrower.", "Without a U, the gap in r²SCAN of a compound with moments on an open d shell can be several times too narrow."]}, "run_times": {"this_property": ["r²SCAN relaxation in a fixed cell, 9 runs (30 atoms, 120 k-points, spin-polarised): from 41 s (2 steps) to 78 s (4 steps) on 16 vCPUs (AMD EPYC), summing to 8.3 min.", "r²SCAN finite-difference Γ-point phonons with their ground state, 3 runs (30 atoms, 48 k-points, spin-polarised): 23 to 40 min each on 16 vCPUs (Intel Xeon), summing to 88 min.", "Together these used 26 vCPU-hours."]}}